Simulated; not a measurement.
{"formula": "Sr(NO3)2", "space_group": "Pa-3", "property": "point defect", "of": {"defect": "Sr vacancy"}, "method": {"name": "HSE06 supercell at one k-point, with the atoms held where r²SCAN left them after a search in PBEsol, and corrected for its size", "program": "VASP 6.6.1, with our DFT code for the band gap and the permittivities, and pydefect 0.10.1 for the correction", "known_error": "This sort of defect wasn't checked systematically, but donors' levels deeper than 0.1 eV were 0.3 eV from measured ones on average, and anion vacancies' 0.5 eV; it binds localised holes less deeply than our study in r²SCAN, by up to 2 eV in the widest gaps."}, "notes": ["The remaining notes are on the crystal's structure and ground state.", "The gap in r²SCAN is typically 20 to 30% too narrow, by our tests."], "caution": "Some of these results are doubtful; see the notes after them.", "values": {"stable_charges": null, "transition_levels": null}, "structure": {"cell": {"a": 7.767}, "sites": [["Sr", "4a", 0, 0, 0], ["N", "8c", 0.3412, 0.3412, 0.3412], ["O", "24d", 0.0273, 0.7296, 0.7806]], "relaxed_in": "r²SCAN", "starting_structure": "a measured one from the Crystallography Open Database"}, "ground_state": {"method": "r²SCAN", "program": "our DFT code", "energy_above_hull_meV_per_atom": 0, "magnetic_order": "none"}, "notes_on_the_results": {"notes": ["Charges from +2 to −2 were calculated, in a supercell of 72 atoms whose images lie 11.0 Å apart. There, at one mean-value k-point, away from Γ, VASP relaxed 33 defect structures with PBEsol, and then, with r²SCAN, the best at each charge that the defect held. A relaxation stops, often at its first step in the second functional, once it is predicted to gain under 4 meV more in the first or 8 meV in the second, and that gain is counted. One that runs out of steps may have up to 50 meV left. The size correction (after Kumagai and Oba) uses a static permittivity of 5.6.", "VASP then ran HSE06 on four of the defect's structures and on the perfect cell, with the atoms held. Those are the states that were stable in r²SCAN or might become so, and the hybrid hasn't tested any other charge. The valence-band top is the perfect cell's highest level, moved by r²SCAN's step from its k-point to the true top, and the gap of 5.9 eV is HSE06's by our DFT code.", "Its levels in HSE06 aren't settled, since not every run finished soundly.", "Counting from the valence-band top, the study from r²SCAN's energies, in the same gap, has (+1/0) at 1.08 eV; (0/−1) unsettled at 1.17 eV; (−1/−2) at 3.48 eV. That study's energy at a charge of −1 isn't plain r²SCAN's, whose self-interaction tends to spread a carrier. The trapped hole's energy is taken from its orbital, as calculated in the same structure without that carrier.", "These further numbers aren't settled. By HSE06's own states, at 0, −1 and −2, the metastable (−1/−2) lies 2.15 eV above the valence-band top, and (0/−2) lies 2.29 eV above the valence-band top."]}, "run_times": {"this_property": ["Our DFT code, r²SCAN single point (36 atoms, 3×3×3 k-mesh): 7 s on 4 vCPUs (Intel Xeon 6975P-C).", "Our DFT code, HSE06 single point (36 atoms, 3×3×3 k-mesh): 44 s on 16 vCPUs (AMD EPYC).", "Our DFT code, HSE06 single point with band energies (36 atoms, 3×3×3 k-mesh, bands at 1 k-point): 76 s on 16 vCPUs (AMD EPYC).", "Our DFT code, r²SCAN single point with band energies (36 atoms, 54 k-points, bands at 4 k-points): 16 s on 4 vCPUs (AMD EPYC).", "Our DFT code, r²SCAN DFPT Γ-point phonons, permittivity and Born charges with their ground state (36 atoms, 3×3×3 k-mesh, further k-points of its own for the field's response): 47 s on 16 vCPUs (AMD EPYC).", "pydefect, finite-size charge corrections, 38 runs: 2 to 4 s each on 4 vCPUs, summing to 94 s.", "Its runs, timed or not, include those on the perfect crystal, and the semilocal search for the defect's structures."]}}